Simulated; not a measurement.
{"formula": "Ca4IrAg", "space_group": "C2/c", "property": "Mössbauer parameters", "of": {"nucleus": "193Ir"}, "method": {"name": "r²SCAN", "program": "dft", "known_error": "These runs use's own PAW data, which differ from the ground state's."}, "notes": ["Spin–orbit coupling is left out, which can move the gradients at and beside Ir. In our tests it moved some heavy elements' by next to nothing, and Bi's in Bi₂Se₃ by over half."], "values": {"sites": {"Ir": {"isomer_shift_mm_per_s": 1.74, "quadrupole_splitting_mm_per_s": -4.72, "Vzz_1e21_V_per_m2": -30.6, "asymmetry": 0.11, "Vzz_axis": "along c (towards a neighbouring Ir)"}}}, "structure": {"cell": {"a": 9.296, "b": 13.641, "c": 6.404, "beta": 121.15}, "sites": [["Ca", "8f", 0.1156, 0.1691, 0.086], ["Ca", "8f", 0.2125, 0.4377, 0.2898], ["Ir", "4e", 0, 0.0008, 0.25], ["Ag", "4e", 0, 0.637, 0.25]], "relaxed_in": "r²SCAN", "starting_structure": "a calculated one from the Alexandria database"}, "ground_state": {"method": "r²SCAN", "program": "dft", "energy_above_hull_meV_per_atom": 1, "magnetic_order": "none"}, "notes_on_the_results": {"notes": ["The parameters are for atoms at rest. Velocities are for the γ ray of 73 keV. The splitting has the sign of eQVzz, for the ground level's tabulated quadrupole moment Q of +751 mb (Stone, IAEA, INDC(NDS)-0833, 2021).", "By Löwdin's projections in the DFT code, Ir's d orbitals hold 8.34 electrons, and dxy + dx²−y² − (dxz + dyz)/2 − dz² is +0.12, with z along the axis of Vzz. These counts move charge from anions to cations, so they compare only between sites with like neighbours, and to about 0.03 electron. A positive imbalance makes Vzz more positive, but uneven p orbitals, which aren't counted, often outweigh it.", "The isomer shift is against Ir metal, from the density at the nucleus by a straight line that is fitted to the measured shifts of 7 sites. So few sites make the known error itself unsure, and five of them are complex ions, which we calculated in salts of our own choice."]}, "run_times": {"this_property": ["r²SCAN single point with electric field gradients (12 atoms, 576 k-points): 3.6 min on 4 vCPUs (Intel Xeon).", "r²SCAN single point with electric field gradients on a coarser k-mesh as a check (12 atoms, 288 k-points): 74 s on 4 vCPUs (Intel Xeon).", "r²SCAN single point (12 atoms, 288 k-points): 21 s on 16 vCPUs (AMD EPYC).", "Together these used 25 vCPU-minutes."]}}